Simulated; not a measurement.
{"what": "The least recoil energy that knocks Si off a surface, as in sputtering and in the ion step of plasma atomic layer etching", "surface": "bare Si(100), with buckled dimers (p(2×2))", "kick": "It's given to the Si atom, 50° from the outward normal, towards one azimuth that was drawn at random from those with no atom straight ahead.", "series": "Other records change the material, its ending, the modifier, its coverage, the kicked atoms or the angle.", "method": "Born–Oppenheimer molecular dynamics in plane-wave PAW DFT, with r²SCAN in VASP, a cutoff of 400 eV and no dipole correction. It has a shifted 2×2 mesh, Gaussian smearing of 0.08 eV, whose free energy it follows, and the PAW files H and Si.", "search": "The kicked atoms are given one common velocity, and the rest start still, at 0 K. Velocity Verlet moves them on VASP's forces, with no thermostat and a time step that keeps each move under about 0.1 Å. As bonds stretch, the electrons are solved again from spin-polarised starts, and a lower state is taken. A trial near the threshold then goes back to about where that state became the lower. The energy that it still gains is added to the outward motion of the kicked atoms and their ligands. A trial ends once the leading atom has turned back, or has come clear, with whatever it carries, by 2.5 Å more than the covalent radii's sum and at least 4 Å, or by 0.8 Å less once it's over the whole slab and pulled by under 0.2 eV/Å. One that does neither in 1.6 ps or 700 steps, or that nears the slab's next image, counts as not leaving. One that is clear counts as leaving if it has energy to spare. That is its kinetic energy along the normal, less the binding that remains and the numerical drift of the total energy, of which a hot molecule, or one with atoms that weren't kicked, is charged only its rise's share. The binding comes from the slab and the fragment calculated apart, each neutral and as it stands. Kicks are tried until one that takes it off and one that doesn't lie within 6%. That assumes that a stronger kick never does less, which can fail where the atom runs into others or can take them with it. Where that seemed likely, a weaker kick was tried too.", "limits": "This is one site and one direction, and counts only the first flight. What leaves is taken to be neutral, and the electrons stay in their lowest state that was found. Their total spin is free to change, which a real flight may be too quick for, and would then cost more. There are no vibrations, which would spread the threshold, and no spin–orbit coupling, which would lower it for a heavy open-shell atom. It isn't the ion energy at which sputtering begins, since an ion passes on only part of its energy, and that has to be turned outwards.", "check_against_measurements": "Three thresholds in r²SCAN were checked against electron-beam damage. A threshold's largest part is the energy to free an atom, which was checked by 24 elements' cohesive energies, without zero-point or spin–orbit terms. In r²SCAN those are a mean of 0.36 eV (6%) off, and the differences between elements 0.51 eV (25%), of which 94% have the right sign. The three thresholds meet the marks that were set beforehand, but those differences miss theirs, of 20%, so a comparison between elemental solids is rough. Si's own cohesive energy is 4.67 eV, 0.2% over its sublimation enthalpy at 298 K (CODATA, 1989).", "slab": "H₁₆Si₅₆, over 118 Å². The slab was cut from the bulk crystal, with 7 atomic layers and an H-capped back. The lowest 2 layers and their H are held. The p(2×2) buckling stands in for the real face's closely related c(4×2). Its lattice is r²SCAN+rVV10's, from our DFT code. Its free atoms were relaxed in r²SCAN in VASP, to a largest force of 0.04 eV/Å.", "threshold_in_r²SCAN": {"eV": 14.1, "between_eV": [13.53, 14.27], "found": "where the spare energy vanishes, by interpolation", "the_Si_leaves_just_above_it_as": "Si", "ratio_to_the_frozen_removal_energy": 2.22, "note": "After a kick of 13.53 eV, Si comes clear, but too slowly along the normal to get away. It then still has 6.0 eV of sideways motion, and wasn't followed further, so it might bounce off, and a kick under this threshold remove it in the end."}, "the_kicked_atoms": {"about": "In r²SCAN, before the kick. Bonds are judged by distance, up to 1.25 times the covalent radii's sum, but none is counted between a compound's cations, and only one for an H on a non-metal.", "kicked_mass_Da": 28.1, "depth_of_the_Si_under_the_highest_atom_Å": 0.0, "bonds_to_the_rest_Å": {"Si–Si": [2.34, 2.38, 2.38]}, "the_slab's_gap_on_these_k_points_eV": 0.47}, "frozen_removal_energy": {"about": "The energy to take the kicked atoms far away with every atom frozen, theirs and the slab's, as single points on the r²SCAN structure. The slab and the free atoms are each neutral, and each the lowest that a few starting spins led to. The other methods start from r²SCAN's electronic states, and only rVV10 has long-range dispersion. Nothing relaxes, so it's more than a desorption energy.", "eV": {"r²SCAN": 6.34, "r²SCAN+rVV10": 6.47, "PBEsol": 6.44, "RPBE": 5.76, "HSE06": 6.47}, "the_methods": "agree that it costs energy", "spread_eV": 0.71, "spread_%_of_r²SCAN's": 11.2, "moments_in_r²SCAN_μB": {"free Si": 2, "the slab that is left": 1.01}, "note": "A level of the slab's is partly filled, by the smearing or at only some k-points, so its moment isn't an isolated vacancy's."}, "trials_in_r²SCAN": [{"kick_eV": 13.53, "outcome": "Si comes clear, but would fall back", "after_fs": 118, "steps_calculated": 101, "highest_rise_Å": 3.43, "kinetic_energy_along_the_normal_eV": 0.06, "binding_that_remains_eV": 0.15, "spare_eV": -0.1, "gained_by_changes_of_spin_state_eV": 0.06, "drift_of_the_total_energy_%_of_the_kick": 0.1}, {"kick_eV": 14.27, "outcome": "Si leaves", "after_fs": 109, "steps_calculated": 100, "highest_rise_Å": 3.61, "kinetic_energy_along_the_normal_eV": 0.19, "binding_that_remains_eV": 0.14, "spare_eV": 0.04, "gained_by_changes_of_spin_state_eV": 0.04, "drift_of_the_total_energy_%_of_the_kick": 0.1}], "the_slowest_flight_that_left": {"about": "In r²SCAN, after the kick of 14.27 eV. The rise, the kinetic energy and the pull are along the normal, for the centre of mass of the kicked atoms with any ligands that hung on them, less any that have broken away. Their moment is that within the PAW spheres, which hold only part of it.", "columns": ["fs", "rise_Å", "kinetic_energy_eV", "the_cell's_potential_energy_eV", "pull_back_eV_per_Å", "moment_μB"], "rows": [[8.31, 0.52, 5.49, 1.2, 1.24, 0.0], [17.1, 1.04, 4.59, 2.69, 2.16, 0.07], [26.47, 1.53, 3.47, 3.8, 2.29, 0.0], [37.39, 2.02, 2.44, 4.28, 1.88, 0.26], [50.84, 2.52, 1.57, 4.58, 1.73, 0.34], [69.37, 3.02, 0.7, 5.45, 1.62, 0.39], [100.7, 3.51, 0.21, 6.66, 0.3, 0.55]], "hardest_pull_eV_per_Å": 2.32, "at_a_rise_of_Å": 1.37, "as_Si_comes_clear": {"angle_from_the_normal_deg": 80, "kinetic_energy_of_its_sideways_motion_eV": 6.67, "kinetic_energy_of_the_slab_eV": 0.56, "largest_move_of_an_atom_of_the_slab_Å": 0.82}}, "least_energy_of_a_particle_that_could_give_the_kick": {"about": "By the kinematics of one elastic head-on collision, from the r²SCAN threshold. They hold only for one direct hit from behind the atom, as by an electron that has crossed a thin foil, and aren't thresholds for a plasma's ions.", "an_ion_eV": {"He": 32.2, "Ne": 14.5, "Ar": 14.5, "Kr": 18.7, "Xe": 24.2}, "an_electron_keV": 156.0}, "tests_of_the_method": {"The frozen removal energy in r²SCAN on a Γ-centred 3×3 mesh": {"eV": 6.34, "difference_eV": 0.01, "difference_%": 0.1}}, "structure": {"about": "In Å, with atoms counted from 0.", "cell": [[10.872, 0.0, 0.0], [0.0, 10.872, 0.0], [0.0, 0.0, 23.2]], "symbols": ["Si", "Si", "Si", "Si", "Si", "Si", "Si", "Si", "Si", "Si", "Si", "Si", "Si", "Si", "Si", "Si", "Si", "Si", "Si", "Si", "Si", "Si", "Si", "Si", "Si", "Si", "Si", "Si", "Si", "Si", "Si", "Si", "Si", "Si", "Si", "Si", "Si", "Si", "Si", "Si", "Si", "Si", "Si", "Si", "Si", "Si", "Si", "Si", "Si", "Si", "Si", "Si", "Si", "Si", "Si", "Si", "H", "H", "H", "H", "H", "H", "H", "H", "H", "H", "H", "H", "H", "H", "H", "H"], "positions": [[5.436, 5.436, 2.928], [8.154, 8.154, 2.928], [5.436, 0.0, 2.928], [8.154, 2.718, 2.928], [0.0, 5.436, 2.928], [2.718, 8.154, 2.928], [0.0, 0.0, 2.928], [2.718, 2.718, 2.928], [9.513, 6.795, 4.287], [1.359, 9.513, 4.287], [9.513, 1.359, 4.287], [1.359, 4.077, 4.287], [4.077, 6.795, 4.287], [6.795, 9.513, 4.287], [4.077, 1.359, 4.287], [6.795, 4.077, 4.287], [8.162, 5.427, 5.645], [0.048, 8.106, 5.642], [8.144, 0.009, 5.646], [10.823, 2.766, 5.642], [2.709, 5.445, 5.645], [5.388, 8.202, 5.642], [2.727, 10.862, 5.646], [5.483, 2.67, 5.642], [1.383, 6.774, 7.101], [4.056, 9.536, 7.103], [1.335, 1.384, 6.9], [4.102, 4.053, 6.9], [6.77, 6.819, 6.9], [9.537, 9.488, 6.9], [6.815, 1.336, 7.103], [9.489, 4.098, 7.101], [0.0, 5.436, 8.506], [2.72, 8.154, 8.51], [0.0, 0.0, 8.226], [2.718, 2.719, 8.227], [5.436, 5.436, 8.227], [8.154, 8.152, 8.226], [5.436, 10.871, 8.514], [8.152, 2.718, 8.51], [4.231, 6.797, 9.763], [6.796, 9.36, 9.764], [4.075, 1.512, 9.764], [6.641, 4.074, 9.763], [9.515, 6.944, 9.76], [1.211, 9.514, 9.761], [9.661, 1.358, 9.761], [1.357, 3.928, 9.76], [3.414, 4.74, 10.497], [5.886, 7.705, 11.221], [2.011, 0.707, 10.493], [4.985, 3.167, 11.221], [7.458, 6.131, 10.497], [10.433, 8.594, 11.217], [8.86, 10.165, 10.493], [0.438, 2.278, 11.218], [4.622, 4.638, 2.007], [6.25, 6.233, 2.007], [7.356, 7.339, 2.007], [8.951, 8.968, 2.007], [4.644, 10.056, 2.0], [6.227, 0.815, 2.0], [7.338, 1.927, 2.0], [8.969, 3.509, 2.0], [0.791, 6.251, 2.0], [10.08, 4.62, 2.0], [3.533, 8.945, 2.0], [1.903, 7.362, 2.0], [0.814, 0.798, 2.007], [10.057, 10.074, 2.007], [1.92, 1.904, 2.007], [3.515, 3.532, 2.007]], "held_atoms": [0, 1, 2, 3, 4, 5, 6, 7, 8, 9, 10, 11, 12, 13, 14, 15, 56, 57, 58, 59, 60, 61, 62, 63, 64, 65, 66, 67, 68, 69, 70, 71], "kicked_atoms": [49], "direction_of_the_kick": [0.753, 0.139, 0.643], "moves_of_over_0.2_Å_by_the_end_of_the_trial_at_14.27_eV": {"Si 40": [0.14, 0.18, 0.08], "Si 43": [0.26, 0.34, 0.23], "Si 44": [-0.13, -0.19, 0.12], "Si 45": [-0.05, -0.08, 0.21], "Si 49": [7.54, 1.29, 3.61], "Si 51": [0.09, 0.1, -0.16], "Si 52": [0.17, 0.02, 0.8]}}, "run_times": ["r²SCAN relaxation in VASP (72 atoms): 147 s on 32 vCPUs (Intel Xeon).", "single point in VASP (r²SCAN), 6 runs (71 to 72 atoms): 70 to 484 s each on 32 vCPUs (AMD EPYC, Intel Xeon).", "single points of a free atom or molecule in VASP, in several spin states (r²SCAN) (1 atoms): 33 s on 16 vCPUs (AMD EPYC).", "a leg of a r²SCAN trajectory in VASP, 7 runs (72 atoms): 1,995 to 4,693 s each on 32 vCPUs (AMD EPYC, Intel Xeon).", "single points in VASP (r²SCAN, r²SCAN+rVV10, PBEsol, RPBE), 2 runs (71 to 72 atoms): 147 to 327 s each on 32 vCPUs (AMD EPYC, Intel Xeon).", "single points of a free atom or molecule in VASP, in several spin states (r²SCAN, r²SCAN+rVV10, PBEsol, RPBE) (1 atoms): 51 s on 16 vCPUs (AMD EPYC).", "r²SCAN single point in VASP, with Bader's charges by critic2 (72 atoms): 108 s on 32 vCPUs (AMD EPYC).", "single points in VASP (r²SCAN, HSE06), 2 runs (71 to 72 atoms): 646 to 930 s each on 32 vCPUs (AMD EPYC).", "single points of a free atom or molecule in VASP, in several spin states (r²SCAN, HSE06) (1 atoms): 46 s on 16 vCPUs (AMD EPYC)."]}